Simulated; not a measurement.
{"formula": "K3Au3Sb2", "space_group": "R-3m", "property": "point defect", "of": {"defect": "K vacancy", "site": ["K", "6c", 0, 0, 0.4204]}, "method": {"name": "r²SCAN+rVV10 supercell at one k-point, searched from several starting structures in PBEsol, corrected for its size, and set against HSE06's band edges", "program": "VASP 6.6.1, with our DFT code for the band edges and the permittivity, and pydefect 0.10.1 for the correction"}, "notes": ["Charges from +1 to −1 were calculated, in a supercell of 48 atoms whose images lie 11.8 Å apart. There, at one mean-value k-point, away from Γ, VASP relaxed seven defect structures with PBEsol, and then, with r²SCAN+rVV10, the best at each charge that the defect held. A relaxation stops, often at its first step in the second functional, once it is predicted to gain under 4 meV more in the first or 8 meV in the second, and that gain is counted. One that runs out of steps may have up to 50 meV left. The size correction (after Kumagai and Oba) uses a static permittivity of 14.5 to 17.2 by axis. Of two sites it is on the one that is lowest at a charge of −1, by 0.16 eV in PBEsol. Its other charges were started only there, and on another site its levels may differ.", "The remaining notes are on the crystal's structure and ground state.", "Without spin–orbit coupling, a narrow gap in r²SCAN+rVV10 of a compound of Sb, Te, Hg or Tl can be too wide as well as too narrow.", "With spin–orbit coupling a gap in r²SCAN+rVV10 is usually too narrow, so it needn't be nearer the real one than the gap without."], "values": {"host_band_gap_eV": 1.39, "stable_charges": [0, -1], "transition_levels": [{"charges": "0/-1", "above_valence_band_eV": 0.02, "below_conduction_band_eV": 1.37, "kind": "shallow acceptor"}], "formation_energy_with_fermi_level_at_valence_band_top_eV": {"0": 1.25, "-1": 1.27}, "formation_energy_with_fermi_level_in_mid_gap_eV": 0.58, "growth_for_these_energies": {"favours_the_defect": "most", "chemical_potentials_from_elements_at_0_K_eV": {"K": -1.17}, "in_equilibrium_with": ["solid K₂Au₃Sb₂ (structure by analogy)"]}, "opposite_growth": {"chemical_potentials_from_elements_at_0_K_eV": {"K": -0.71}, "in_equilibrium_with": ["solid KAu₅ from the Materials Project", "solid K₂AuSb from the Materials Project"], "adds_to_formation_energy_eV": 0.46}}, "structure": {"cell": {"a": 6.154, "c": 21.542}, "sites": [["K", "3a", 0, 0, 0], ["K", "6c", 0, 0, 0.4204], ["Au", "9d", 0.5, 0, 0.5], ["Sb", "6c", 0, 0, 0.2599]], "relaxed_in": "r²SCAN+rVV10", "starting_structure": "a measured one from the Crystallography Open Database"}, "ground_state": {"method": "r²SCAN+rVV10", "program": "our DFT code", "energy_above_hull_meV_per_atom": 0, "magnetic_order": "none"}, "notes_on_the_results": {"notes": ["Aligned by the mean electrostatic potential, HSE06's valence-band top lies 0.21 eV below r²SCAN+rVV10's, and its conduction-band bottom 0.06 eV above r²SCAN+rVV10's, whose gap is 1.12 eV with the supercell's settings. These values leave out spin–orbit coupling, which narrows the ground state's gap by 0.31 eV. Unless it is said below, a deep level stays put while those edges move, so its depth changes by that edge's shift.", "The level (0/−1) is shallow: no deeper state of its hole was found by a search that began in PBEsol, and a hydrogen-like model with a calculated band mass of 0.4 free-electron masses binds it by roughly 0.023 eV.", "At a charge of −1, its 4 nearest K (at first 3.43 to 4.02 Å away) move about 0.45 Å inwards, its 4 nearest Sb (at first 3.46 to 3.57 Å away) move by under 0.05 Å on average, and its 6 nearest Au (at first 3.52 Å away) move about 0.05 Å outwards.", "With the Fermi level less than 0.12 eV below the conduction-band bottom its energy is below zero, so it would form until it had pushed the Fermi level back."], "on_the_method": {"known_error": "This sort of defect wasn't checked systematically, but donors' levels deeper than 0.1 eV were 0.4 eV from measured ones on average, and anion vacancies' 0.6 eV; formation energies were 0.5 eV off for Schottky and Frenkel pairs, nearly all in halides, and a like calculation of neutral oxygen vacancies was 0.8 eV off."}}, "run_times": {"this_property": ["Our DFT code, r²SCAN single point, 2 runs (8 atoms): 7 s (50 k-points) and 10 s (196 k-points) on 4 vCPUs (AMD EPYC).", "Our DFT code, r²SCAN single point with band energies, 2 runs (8 atoms, 50 k-points): 9 s (bands at 26 k-points) and 13 s (bands at 48 k-points) on 4 vCPUs (AMD EPYC).", "Our DFT code, HSE06 single point with band energies (8 atoms, 108 k-points, bands at 2 k-points): 86 s on 16 vCPUs (Intel Xeon).", "Our DFT code, r²SCAN single point with band energies (8 atoms, 108 k-points, bands at 4 k-points): 8 s on 4 vCPUs (Intel Xeon).", "Our DFT code, r²SCAN DFPT Γ-point phonons, permittivity and Born charges with their ground state (8 atoms, 108 k-points, 7×7×7 k-mesh for the density and further k-points of its own for the field's response): 2.6 min on 16 vCPUs (Intel Xeon).", "pydefect, finite-size charge corrections, 6 runs: 2 to 3 s each on 4 vCPUs, summing to 13 s.", "Its runs, timed or not, include those on the perfect crystal, and any on an element, but not those behind its hull of competing phases."]}}